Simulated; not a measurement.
{"formula": "CeEuB8", "space_group": "Cmmm", "property": "electric field gradients and quadrupole couplings", "method": {"name": "r²SCAN", "program": "dft", "known_error": "In our tests on 74 crystals, none a known magnet or with a U, 83 quadrupole couplings lay typically 10% from the measured ones, but small ones can be far off, and in four salts with nearly degenerate d orbitals Fe's Mössbauer splittings were mostly 1.6 to 3 times too large."}, "notes": ["The gradients are for atoms at rest. Vzz is the tensor's principal value of largest size. A coupling is the size of eQVzz/h, for the isotope's tabulated quadrupole moment Q (Stone, IAEA, INDC(NDS)-0833, 2021). A site's number counts its element's sites in the structure's order.", "Spin–orbit coupling is left out, which can move the gradients at and beside Ce and Eu. In our tests it moved some heavy elements' by next to nothing, and Bi's in Bi₂Se₃ by over half.", "We haven't compared a gradient at Eu with measurement, so the known error doesn't cover it.", "The gradients are those of the magnetic state, whose order, uneven filling of the orbitals or slight distortion can give a site a gradient or an asymmetry that the structure's symmetry forbids. Where it makes a site's atoms differ, the largest is given. An NQR line leaves out the hyperfine field of that order, which would split it.", "The remaining notes are on the crystal's structure and ground state.", "r²SCAN leaves the 4f electron of trivalent Ce at the Fermi level, which can make an insulator a metal. A partly filled 4f shell has several states in r²SCAN, and a calculation can end in one that is up to 0.1 eV per atom above the lowest. r²SCAN puts Eu's filled 4f levels too high, which narrows the gap of a compound of divalent Eu or closes it, and its volume can be 5% too small. It also binds trivalent Eu too weakly, by about 0.6 eV for each Eu atom beyond its usual error, in our test against measurement.", "r²SCAN can choose the wrong magnetic order in a metal."], "caution": "Some of these results are doubtful; see the notes after them.", "values": {"sites": {"Ce": {"Vzz_1e21_V_per_m2": null}, "Eu": {"Vzz_1e21_V_per_m2": 6.69, "asymmetry": 0.6, "isotope": "151Eu", "quadrupole_coupling_size_MHz": 146, "highest_NQR_line_MHz": 41.3}, "B1": {"Vzz_1e21_V_per_m2": 1.32, "asymmetry": 0.18, "Vzz_axis": "along c", "isotope": "11B", "quadrupole_coupling_size_MHz": 1.3, "highest_NQR_line_MHz": 0.654}, "B2": {"Vzz_1e21_V_per_m2": 1.12, "asymmetry": 0.04, "Vzz_axis": "along c", "isotope": "11B", "quadrupole_coupling_size_MHz": 1.1, "highest_NQR_line_MHz": 0.549}, "B3": {"Vzz_1e21_V_per_m2": -0.83, "asymmetry": 0.24, "Vzz_axis": "along c (towards a neighbouring B)", "isotope": "11B", "quadrupole_coupling_size_MHz": 0.817, "highest_NQR_line_MHz": 0.412}, "B4": {"Vzz_1e21_V_per_m2": -0.74, "asymmetry": 0.54, "Vzz_axis": "towards a neighbouring B", "isotope": "11B", "quadrupole_coupling_size_MHz": 0.729, "highest_NQR_line_MHz": 0.382}, "B5": {"Vzz_1e21_V_per_m2": -0.86, "asymmetry": 0.46, "Vzz_axis": "towards a neighbouring B", "isotope": "11B", "quadrupole_coupling_size_MHz": 0.848, "highest_NQR_line_MHz": 0.439}}}, "structure": {"cell": {"a": 10.163, "b": 10.173, "c": 4.086}, "sites": [["Ce", "4g", 0.1859, 0, 0], ["Eu", "4i", 0, 0.3154, 0], ["B", "4h", 0.4109, 0, 0.5], ["B", "4j", 0, 0.0872, 0.5], ["B", "8m", 0.25, 0.25, 0.2032], ["B", "8q", 0.1437, 0.1814, 0.5], ["B", "8q", 0.1819, 0.3571, 0.5]], "relaxed_in": "r²SCAN", "starting_structure": "a guess, made by putting other elements into another crystal's structure, and relaxing or resizing it with learned potentials"}, "ground_state": {"method": "r²SCAN", "program": "dft", "energy_above_hull_meV_per_atom": 0, "magnetic_order": "antiferromagnetic"}, "notes_on_the_results": {"notes": ["In 10²¹ V/m², Vzz comes out as +8.45 (asymmetry 0.65) at Ce. That isn't given as a value, since the f shell may be partly filled, and this calculation can't be relied on for which of its orbitals are filled.", "By Löwdin's projections, B1's p orbital along the axis of Vzz holds 0.75 electrons, and the two across it 0.88 each on average; B2's p orbital along the axis of Vzz holds 0.78 electrons, and the two across it 0.87 each on average; B5's p orbital along the axis of Vzz holds 0.87 electrons, and the two across it 0.77 each on average. These counts move charge from anions to cations, so they compare only between sites with like neighbours, and to about 0.03 electron. In our tests an imbalance of under 0.2 electron followed the gradient poorly.", "At Eu, a coarser mesh of k-points may change the gradient by up to a quarter, or by 0.04 × 10²¹ V/m² where it is small."]}, "run_times": {"this_property": ["r²SCAN single point with electric field gradients, 2 runs (20 atoms, spin-polarised): 2.0 min (400 k-points) and 2.1 min (900 k-points) on 16 vCPUs.", "r²SCAN single point (20 atoms, 400 k-points, spin-polarised): 3.2 min on 16 vCPUs (Intel Xeon).", "Together these used 2.0 vCPU-hours."]}}